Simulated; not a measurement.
{"formula": "Ga2Sn2S5", "space_group": "Pna2_1", "property": "relaxed structure and ground state", "method": {"name": "LDA", "program": "dft", "in_general": "The crystal is relaxed with density functional theory in a plane-wave PAW code, using LDA, the local density approximation, with spin. DFT starts from a learned potential's guess (PET-MAD or PET-OMat) where that lies near the starting structure, and from the starting structure too where the guess goes far. A few collinear magnetic orders are tried wherever a moment survives, and the relaxation keeps the starting symmetry unless such an order lowers it. All this is at 0 K, for perfectly ordered crystals, without zero-point energy, spin–orbit coupling, a Hubbard U or long-range dispersion forces.", "caveats": ["Its PAW files were made for PBE, and in tests two programs' LDA formation energies typically differed by 0.01 eV per atom, and by 0.02 in oxides."]}, "values": {"volume_Å3_per_atom": 21.97, "density_g_per_cm3": 4.51, "formation_energy_eV_per_atom": -0.62, "band_gap_eV": 1.33, "least_direct_gap_eV": 1.36, "magnetic_order": "none"}, "structure": {"cell": {"a": 12.18, "b": 6.119, "c": 10.614}, "sites": [["Ga", "4a", 0.1799, 0.1356, 0], ["Ga", "4a", 0.2347, 0.6296, 0.1703], ["Sn", "4a", 0.0184, 0.4454, 0.5241], ["Sn", "4a", 0.0521, 0.0485, 0.3105], ["S", "4a", 0.0008, 0.1327, 0.0604], ["S", "4a", 0.0609, 0.6314, 0.2517], ["S", "4a", 0.1681, 0.9467, 0.8171], ["S", "4a", 0.2115, 0.4839, 0.6505], ["S", "4a", 0.2256, 0.4873, 0.9747]], "relaxed_in": "LDA", "starting_structure": "a measured one from the Crystallography Open Database", "before_relaxation": {"space_group": "Pna2_1", "cell": {"a": 12.41, "b": 6.22, "c": 10.88}, "sites": [["Ga", "4a", 0.1804, 0.145, 0], ["Ga", "4a", 0.2321, 0.6374, 0.1695], ["Sn", "4a", 0.0212, 0.4455, 0.527], ["Sn", "4a", 0.0452, 0.0508, 0.3004], ["S", "4a", 0.0031, 0.138, 0.0578], ["S", "4a", 0.0595, 0.6377, 0.246], ["S", "4a", 0.1711, 0.964, 0.8156], ["S", "4a", 0.2142, 0.4879, 0.6471], ["S", "4a", 0.2271, 0.4934, 0.9778]]}}, "measured": ["Measured at an unlisted temperature: a = 12.410 Å, b = 6.220 Å and c = 10.880 Å (Acta Crystallographica C 39, 814, 1983; COD 2020143). The relaxed volume is 5.8% smaller. In the measured cell, the relaxed fractional coordinates put every atom within 0.13 Å of its measured place."], "notes_on_the_results": {"notes": ["Relaxed Ga₂Sn₂S₅: space group Pna2_1, 36 atoms in the primitive cell, 21.97 Å³ per atom, 4.51 g/cm³", "Neighbours: Ga1 and Ga2 have 4 S at 2.24 to 2.29 Å [GaS₄ tetrahedron, angles 100 to 118°]. Sn1 has 5 S (3 at 2.62 to 2.72 and 2 at 3.05 to 3.15 Å) and 1 Sn at 3.35 Å [1 more S at 3.57 Å]. Sn2 has 5 S at 2.63 to 3.24 Å and 1 Sn at 3.35 Å [1 more S at 3.37 Å]. S1 has 1 Ga at 2.27 Å and 3 Sn (1 at 2.62, 1 at 2.78 and 1 at 2.95 Å). S2 has 1 Ga at 2.29 Å and 3 Sn (1 at 2.63, 1 at 2.64 and 1 at 3.15 Å). S3 and S4 have 2 Ga at 2.25 to 2.27 Å (107 to 108° apart) and 1 Sn at 2.68 to 2.72 Å. S5 has 2 Ga at 2.24 and 2.25 Å (106° apart) and 2 Sn at 3.05 and 3.24 Å. The shortest Ga–Sn distance is 3.48 Å and Ga–Ga 3.58 Å.", "Formation energy: −0.620 eV per atom, from α-Ga (space group Cmce), white Sn (space group I4_1/amd; LDA puts this form 18 meV per atom lower than grey Sn) and orthorhombic S₈ (space group Fddd).", "Magnetism: no moments survive from a start with parallel spins.", "Band gap (LDA): 1.33 eV, indirect, from a point near k = (0, 0.25, 0) to a point near k = (0.33, 0.33, 0). At their nearest, the two edges' k-points lie 0.19 Å⁻¹ apart. The least direct gap is 1.36 eV, at a point near k = (0, 0.3, 0). Here k is in the reciprocal axes of the conventional cell."]}, "run_times": {"this_calculation": ["The learned potential PET-MAD, first guess at the structure, which DFT may not use (36 atoms): 17 s on 4 vCPUs (AMD EPYC).", "LDA single point (36 atoms, 12 k-points, spin-polarised): 69 s on 4 vCPUs (Intel Xeon).", "LDA single point (36 atoms, 54 k-points): 18 s on 16 vCPUs (AMD EPYC).", "LDA relaxation (36 atoms, 12 k-points, 7 steps): 16 s on 16 vCPUs (AMD EPYC).", "LDA single point with band energies, 4 runs (36 atoms, 12 k-points): from 17 s (bands at 17 k-points) to 40 s (bands at 49 k-points) on 16 vCPUs, summing to 2.0 min.", "Together these used 47 vCPU-minutes."]}}